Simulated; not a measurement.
{"formula": "AgCuIn2Se4", "space_group": "I-4", "property": "quasiparticle band gap", "method": {"name": "G₀W₀ from HSE06 with the DFT code's correction for the incomplete basis, without phonons or spin–orbit coupling, but for the values that name the coupling", "program": "The DFT code, with the basis correction from", "known_error": "In our tests on 40 compounds of Cu, G₀W₀ from HSE06 with the basis correction and the self-energy's diagonal alone missed 27 measured band gaps by 0.2 eV on average (by 5% in the median) and by 0.9 at worst, and was too wide in 20 and too narrow in 7. It lay from 0.15 eV above to 0.96 eV above the 13 measured optical gaps, which excitons can lower, and differed from them by 14% in the median. Spin–orbit coupling was included in 1 of those tests."}, "notes": ["For the gap with spin–orbit coupling, each band edge is moved as the coupling moves it in r²SCAN."], "values": {"band_gap_eV": 1.11, "gap_type": "direct", "valence_top_at": "Γ", "conduction_bottom_at": "Γ", "least_direct_gap_eV": 1.11, "numerical_error_eV": 0.25, "quasiparticle_weight_at_valence_top": 0.74, "quasiparticle_weight_at_conduction_bottom": 0.78, "gap_between_the_same_states_in_HSE06_eV": 0.82, "gap_between_the_same_states_with_bare_exchange_eV": 7.0, "band_gap_with_spin_orbit_eV": 1.08, "least_direct_gap_with_spin_orbit_eV": 1.08}, "measured": ["Measured on In2CuAgSe4 (alloy, I-42d): band gap 1.09 eV (film, 300 K, optical transmission).", "Measured on In2CuAgSe4 (alloy, I-42d): band gap 1.14 eV (film, optical absorption)."], "structure": {"cell": {"a": 5.911, "c": 11.831}, "sites": [["Ag", "2a", 0, 0, 0], ["Cu", "2c", 0, 0.5, 0.25], ["In", "2b", 0, 0, 0.5], ["In", "2d", 0, 0.5, 0.75], ["Se", "8g", 0.2338, 0.263, 0.3678]], "relaxed_in": "r²SCAN+rVV10", "starting_structure": "a calculated one from the Materials Project"}, "ground_state": {"method": "r²SCAN+rVV10", "program": "dft", "energy_above_hull_meV_per_atom": 4, "band_gap_eV": 0.11, "magnetic_order": "none"}, "notes_on_the_results": {"notes": ["On 64 k-points, with the screening and the empty bands cut off at 100 eV, G₀W₀'s gap is an unconverged 0.74 eV between the final edge states. Extrapolating the mesh, from 32 and 64 points, changes that by +0.06 eV. The DFT code's own correction for the incomplete basis, taken from two further runs on that finer mesh, one without it and one with it and with the program's own choice of bands and screening cutoff, changes it by +0.32 eV. The numerical error is about ±0.25 eV, mostly from the basis. The basis's share of that error isn't measured for this crystal, but is taken as 40% of the correction, and at least 0.25 eV.", "The compact d levels of Ag and Cu converge very slowly with the basis in GW, so where they form a band edge, the gap rests on the DFT code's correction for that basis, and may be off by a few tenths of an eV.", "With the coupling, r²SCAN's least direct gap is 0.11 eV. Its bands are taken not to be inverted, since the states on the gap's two sides don't exchange their weights on the elements.", "As is usual, this G₀W₀ takes only the self-energy's diagonal, and linearises the quasiparticle equation. The weights Z are from the runs without the basis correction.", "The DFT code gives the quasiparticle levels and their correction for the basis, and our own scripts extrapolate them in k-points and interpolate them onto a denser mesh of k-points."]}, "run_times": {"this_property": ["G₀W₀@HSE06 quasiparticle energies with their ground state, 2 runs (8 atoms, 533 bands, 100 eV screening cutoff): 38 s (32 k-points) and 92 s (4×4×4 k-mesh) on 16 vCPUs (AMD EPYC).", "r²SCAN+rVV10 single point with band energies (8 atoms, 128 k-points, bands at 11 k-points): 18 s on 4 vCPUs (AMD EPYC).", "G₀W₀@HSE06 quasiparticle energies without the basis correction, with their ground state (8 atoms, 4×4×4 k-mesh, 533 bands, 100 eV screening cutoff): 4.0 min on 4 vCPUs (Intel Xeon).", "G₀W₀@HSE06 quasiparticle energies with the basis correction, with their ground state (8 atoms, 4×4×4 k-mesh, 340 bands, 100 eV screening cutoff): 2.3 min on 4 vCPUs (Intel Xeon).", "r²SCAN single point, 2 runs (8 atoms): 13 s (4×4×4 k-mesh) and 23 s (200 k-points) on 4 vCPUs (AMD EPYC).", "r²SCAN single point with band energies, 4 runs (8 atoms): from 11 s (75 k-points, bands at 8 k-points) to 33 s (128 k-points, bands at 97 k-points) on 4 vCPUs (AMD EPYC), summing to 77 s.", "r²SCAN+SOC single point with band energies, 2 runs (8 atoms, 75 k-points): 13 s (bands at 8 k-points) and 19 s (with a search for the band edges over many further k-points) on 16 vCPUs (AMD EPYC).", "Together these used 77 vCPU-minutes."]}}